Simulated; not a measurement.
{"material": "V₂B₃ on ZnO(0001)", "family": "contacts to zinc oxide and gallium oxide", "design": {"semiconductor": "ZnO", "face": "(0001)", "contact": "V2B3"}, "name": "V₂B₃ on ZnO(0001)", "semiconductor": "ZnO", "semiconductor_face": "(0001)", "contact": "V2B3", "contact_structure": "relaxed from COD 1510956", "contact_space_group": "Cmcm", "spin": "none, so any magnetic order is left out", "terminating_element": null, "segregated_element": null, "method": "Periodic cells of alternating semiconductor and contact, each with two interfaces and its own orientation of the contact, which takes the strain. The learned potential PET-MAD chose each cell's endings and arrangement. Our DFT code then relaxed all but the semiconductor's middle in r²SCAN (PAW, 480 eV). A barrier joins r²SCAN's Fermi level to the bulk's HSE06 band edges through the electrostatic potential in that middle, with spin–orbit coupling in the valence edge. It is the named face's, and the interface energy is the mean of that face's and the opposite one's. The interface energy is against the bulk semiconductor and the strained contact, whose strain energy is the learned potential's, at the chemical potentials given, which are in the middle of any range that is left free, and against the pure element for any added atoms. That with no reservoir has each cell at the potentials that favour it least, of those that the two crystals allow. A relaxation has settled once its forces are under 0.12 eV/Å and the next step promises under 0.03 eV, or once they are under 0.35 eV/Å and two steps have gained under 0.03 eV.", "check_against_measurements": {"summary": "This method failed its comparison with measurements on such contacts. Against published electron barriers of 28 contacts on ZnO and β-Ga₂O₃, it was 0.57 eV off (root mean square), and 0.28 eV too low on average. The difference between two contacts was 0.75 eV off, which is worse than the 0.25 eV of predicting none, as it makes barriers vary with the metal far more than measured ones do. Compounds and interface energies are unchecked. That comparison came before the search was made to favour stoichiometric faces, and a rerun of most of its cases was still worse than predicting none. The calculated gaps of ZnO and β-Ga₂O₃ are only 2.50 and 4.19 eV, against a measured 3.35 (as quoted in Allen's thesis, University of Canterbury, 2008) and 4.88 (as quoted by Mock et al., Physical Review B 96, 245205, 2017), so hole barriers are probably too low. So these values are this method's, and aren't known to be a real contact's.", "properties": {}}, "notes": ["with one cell, the barrier is that of the arrangement found, and another search could give a different one", "on this polar face the barrier is rough, as the potential's slope in the semiconductor's middle is followed in a straight line to the face", "every interface is clean and at 0 K; the search lets the outer 3 to 4 Å of each crystal mix, which for a reactive metal can take up most or all of the contact, as that may be only 11 Å thick", "the search is short and can miss the lowest arrangement, and the barriers have no image lowering or band bending", "the k-mesh is shifted to leave out the zone's centre, so states at a band's very edge aren't sampled; a negative barrier means that the Fermi level lies in the band, and its size is rough", "VASP supplied the band edges' small steps from the k-mesh to the true extrema, and the spin–orbit shift", "in choosing the cells, any more or less O than a stoichiometric face has was priced at whichever end of the semiconductor's range of chemical potentials favours it least", "the search could add or remove outer atoms, so the element that meets the contact needn't be the one that usually ends this face"], "caution": "Some of these results are doubtful; see the notes after them.", "electron_barrier_eV": -0.76, "hole_barrier_eV": 3.26, "hse06_band_gap_eV": 2.5, "interface_energy_J_per_m2": 1.86, "interface_energy_with_no_reservoir_J_per_m2": 3.68, "values_are": "means over the cells", "cells_without_a_result": 0, "barrier_standard_error_eV": 0.27, "barrier_standard_error_is": "from the 0.27 eV by which such a contact's cells usually scatter", "chemical_potentials_against_the_elements_eV": {"Zn": -1.64, "O": -1.64, "V": -1.06, "B": -0.71}, "cells": [{"contact_face": "(010)", "contact_strains_percent": [-5.5, -6.2], "area_angstrom2": 63.6, "formula": "B96O62V73Zn59", "electron_barrier_eV": -0.76, "hole_barrier_eV": 3.26, "interface_energy_J_per_m2": 1.86, "rough_electron_barrier_at_the_opposite_face_eV": 0.09, "k_mesh": [6, 2, 1], "largest_force_eV_per_angstrom": 0.094, "relaxation_settled": true, "thickest_mixed_layer_angstrom": 0.0, "contact_atoms": 169, "contact_atoms_over_3.6_angstrom_from_the_semiconductors": 130, "structure_from_the_learned_potential": {"lattice_angstrom": [[0.0, 5.61, 0.0], [-11.336, -2.805, 0.0], [-2.581, -2.587, 43.269]], "species": ["V", "V", "V", "V", "V", "V", "V", "V", "B", "B", "B", "B", "B", "B", "B", "B", "B", "B", "B", "B", "B", "B", "B", "B", "V", "V", "V", "V", "V", "V", "V", "V", "O", "O", "O", "O", "O", "O", "O", "Zn", "Zn", "Zn", "Zn", "Zn", "Zn", "O", "O", "O", "O", "O", "O", "O", "Zn", "Zn", "Zn", "Zn", "Zn", "Zn", "Zn", "O", "O", "O", "O", "O", "O", "O", "Zn", "Zn", "Zn", "Zn", "Zn", "Zn", "Zn", "O", "O", "O", "O", "O", "O", "O", "Zn", "Zn", "Zn", "Zn", "Zn", "Zn", "Zn", "O", "O", "O", "O", "O", "O", "O", "Zn", "Zn", "Zn", "Zn", "Zn", "Zn", "Zn", "O", "O", "O", "O", "O", "O", "O", "Zn", "Zn", "Zn", "Zn", "Zn", "Zn", "Zn", "O", "O", "O", "O", "O", "O", "O", "Zn", "Zn", "Zn", "Zn", "Zn", "Zn", "Zn", "Zn", "Zn", "Zn", "Zn", "Zn", "O", "O", "O", "O", "O", "O", "O", "Zn", "Zn", "Zn", "Zn", "Zn", "Zn", "O", "O", "O", "O", "O", "V", "O", "V", "V", "V", "V", "V", "V", "V", "V", "B", "B", "B", "B", "B", "B", "B", "B", "B", "B", "B", "B", "B", "B", "B", "B", "V", "V", "V", "V", "V", "V", "V", "V", "V", "V", "V", "V", "V", "V", "V", "V", "B", "B", "B", "B", "B", "B", "B", "B", "B", "B", "B", "B", "B", "B", "B", "B", "V", "V", "V", "V", "V", "V", "V", "V", "B", "B", "B", "B", "B", "B", "B", "B", "B", "B", "B", "B", "B", "B", "B", "B", "V", "V", "V", "V", "V", "V", "V", "V", "B", "B", "B", "B", "B", "B", "B", "B", "B", "B", "B", "B", "B", "B", "B", "B", "V", "V", "V", "V", "V", "V", "V", "V", "V", "V", "V", "V", "V", "V", "V", "V", "B", "B", "B", "B", "B", "B", "B", "B", "B", "B", "B", "B", "B", "B", "B", "B"], "cartesian_positions_angstrom": [[-8.609, -1.332, -15.228], [-5.772, -1.331, -15.227], [-2.935, 4.278, -15.225], [-2.935, 1.474, -15.224], [-5.773, 1.473, -15.225], [-8.608, 1.472, -15.224], [-0.105, 4.276, -15.221], [-0.106, 1.475, -15.22], [-10.02, 2.876, -14.352], [-4.342, 2.876, -14.35], [-4.355, 0.072, -14.349], [-7.185, 2.878, -14.345], [-1.522, 0.071, -14.341], [-1.519, 2.875, -14.339], [-7.205, 0.066, -14.342], [-10.029, 0.067, -14.339], [-10.021, 1.485, -13.446], [-10.03, -1.35, -13.434], [-7.198, 1.469, -13.435], [-4.342, 4.287, -13.43], [-4.34, 1.467, -13.427], [-1.513, 1.461, -13.417], [-1.516, 4.289, -13.42], [-7.201, -1.331, -13.412], [-5.711, 2.884, -12.693], [-2.896, 2.878, -12.657], [-0.089, 0.063, -12.644], [-2.964, 0.07, -12.635], [-5.822, 0.084, -12.64], [-8.706, 0.051, -12.631], [-0.103, 2.886, -12.616], [-8.554, 2.863, -12.606], [-10.028, 0.099, -11.111], [-1.608, 2.813, -10.955], [-6.194, 0.164, -10.896], [-4.849, 2.839, -10.882], [-8.195, 2.642, -10.87], [-0.022, -0.005, -10.767], [-3.152, -0.007, -10.759], [-1.587, 4.585, -10.095], [-3.247, 1.852, -10.102], [-6.545, 1.915, -10.079], [-9.75, 1.752, -10.079], [-4.834, -0.964, -10.083], [-11.274, -0.986, -10.05], [-3.235, 1.886, -8.196], [-9.738, 1.847, -8.181], [-6.468, 1.878, -8.182], [-1.615, 4.67, -8.176], [-4.833, -0.93, -8.174], [-0.014, 1.872, -8.163], [-8.1, -0.939, -8.112], [-6.532, -0.025, -7.541], [-8.109, 2.854, -7.534], [-9.653, -0.035, -7.5], [-3.235, 0.009, -7.494], [-4.874, 2.81, -7.486], [-11.324, 2.796, -7.482], [-1.619, 2.807, -7.476], [-9.73, 0.003, -5.536], [-6.464, 0.006, -5.558], [-8.1, 2.795, -5.555], [-3.233, 0.005, -5.554], [-4.854, 2.808, -5.547], [-0.006, 0.002, -5.544], [-1.627, 2.805, -5.542], [0.004, 1.872, -4.889], [-8.09, -0.938, -4.913], [-9.709, 1.868, -4.895], [-4.866, -0.927, -4.896], [-6.488, 1.864, -4.9], [-1.62, 4.676, -4.886], [-3.247, 1.869, -4.886], [0.0, 1.87, -2.929], [-8.097, -0.935, -2.929], [-9.716, 1.87, -2.929], [-4.858, -0.935, -2.929], [-6.478, 1.87, -2.929], [-1.619, 4.675, -2.929], [-3.239, 1.87, -2.929], [-9.716, 0.0, -2.296], [-6.478, 0.0, -2.296], [-8.097, 2.805, -2.296], [-3.239, 0.0, -2.296], [-4.858, 2.805, -2.296], [0.0, 0.0, -2.296], [-1.619, 2.805, -2.296], [-9.716, 0.0, -0.316], [-6.478, 0.0, -0.316], [-8.097, 2.805, -0.316], [-3.239, 0.0, -0.316], [-4.858, 2.805, -0.316], [0.0, 0.0, -0.316], [-1.619, 2.805, -0.316], [0.0, 1.87, 0.316], [-8.097, -0.935, 0.316], [-9.716, 1.87, 0.316], [-4.858, -0.935, 0.316], [-6.478, 1.87, 0.316], [-1.619, 4.675, 0.316], [-3.239, 1.87, 0.316], [0.0, 1.87, 2.296], [-8.097, -0.935, 2.296], [-9.716, 1.87, 2.296], [-4.858, -0.935, 2.296], [-6.478, 1.87, 2.296], [-1.619, 4.675, 2.296], [-3.239, 1.87, 2.296], [-9.716, 0.0, 2.929], [-6.478, 0.0, 2.929], [-8.097, 2.805, 2.929], [-3.239, 0.0, 2.929], [-4.858, 2.805, 2.929], [0.0, 0.0, 2.929], [-1.619, 2.805, 2.929], [-9.705, 0.008, 4.944], [-6.508, -0.024, 4.932], [-8.127, 2.829, 4.938], [-3.224, -0.011, 4.926], [-4.882, 2.801, 4.926], [0.03, 0.025, 4.952], [-1.606, 2.803, 4.92], [0.017, 1.899, 5.544], [-8.121, -0.934, 5.598], [-9.708, 1.855, 5.569], [-4.867, -0.924, 5.457], [-6.525, 1.854, 5.452], [-1.582, 4.669, 5.469], [-3.238, 1.877, 5.433], [-4.943, 2.814, 7.89], [-8.069, 2.798, 8.209], [-3.162, 0.026, 7.927], [-11.31, 2.879, 7.999], [-1.712, 2.805, 8.12], [-11.378, -0.848, 7.574], [-3.292, 1.889, 7.442], [-8.105, -0.938, 7.654], [-1.562, 4.666, 7.489], [-6.533, 1.83, 7.448], [-4.814, -0.91, 7.484], [-9.71, 1.821, 7.598], [-6.449, -0.02, 8.143], [-9.748, -0.065, 8.369], [-4.042, 1.684, 10.35], [-1.238, 4.461, 10.382], [-9.443, 2.107, 10.148], [-7.023, 1.805, 10.381], [-5.563, 0.271, 9.99], [-5.468, 3.087, 9.947], [-11.206, -2.631, 10.028], [-2.749, 3.191, 9.933], [-2.791, 0.177, 9.998], [-4.224, -1.12, 10.387], [-9.893, 0.187, 10.39], [-11.131, -2.47, 11.953], [-8.47, 0.233, 11.984], [-11.073, 0.222, 11.985], [-5.564, 0.267, 12.016], [-2.661, 3.098, 12.017], [-2.688, 0.289, 12.035], [-5.55, 3.116, 12.029], [-8.355, 3.126, 12.14], [-4.106, -1.114, 12.707], [-1.241, 1.69, 12.737], [-6.962, -1.103, 12.779], [-1.216, 4.494, 12.733], [-4.117, 1.69, 12.744], [-6.972, 1.678, 12.786], [-9.771, -1.14, 12.873], [-9.777, 1.697, 12.829], [-1.247, 0.289, 13.701], [-1.248, 3.09, 13.705], [-4.109, 0.286, 13.708], [-4.103, 3.095, 13.708], [-6.958, 0.286, 13.745], [-9.773, 0.285, 13.776], [-6.938, 3.092, 13.763], [-9.784, 3.082, 13.796], [-2.676, 4.495, 14.441], [-5.516, -1.111, 14.47], [-2.682, 1.691, 14.452], [-5.523, 1.686, 14.466], [-11.196, 1.684, 14.483], [-8.358, 1.682, 14.497], [-8.354, -1.115, 14.516], [-11.197, -1.116, 14.503], [-1.272, 0.286, 16.131], [-4.1, 0.286, 16.121], [-6.934, 0.286, 16.144], [-9.775, 0.286, 16.154], [-1.272, 3.092, 16.131], [-4.101, 3.092, 16.122], [-6.937, 3.091, 16.141], [-9.773, 3.09, 16.152], [-2.688, 4.494, 16.838], [-5.516, -1.116, 16.844], [-8.354, -1.117, 16.861], [-11.194, -1.117, 16.857], [-2.688, 1.688, 16.839], [-5.516, 1.688, 16.842], [-8.353, 1.688, 16.857], [-11.194, 1.688, 16.853], [-2.687, 0.286, 17.787], [-5.516, 0.287, 17.79], [-8.353, 0.287, 17.801], [-11.193, 0.287, 17.799], [-2.688, 3.092, 17.787], [-5.516, 3.091, 17.79], [-8.353, 3.09, 17.801], [-11.193, -2.519, 17.798], [-1.272, 4.494, 18.676], [-4.102, 4.494, 18.672], [-6.934, -1.115, 18.678], [-9.772, -1.115, 18.681], [-1.272, 1.69, 18.676], [-4.102, 1.69, 18.671], [-6.934, 1.69, 18.678], [-9.772, 1.689, 18.682], [-2.687, 0.287, 19.54], [-5.518, 0.287, 19.541], [-8.353, 0.287, 19.546], [-11.19, 0.287, 19.545], [-2.687, 3.092, 19.54], [-5.518, 3.092, 19.541], [-8.353, 3.092, 19.546], [-11.19, -2.518, 19.545], [-2.686, 4.494, 20.433], [-5.518, -1.115, 20.434], [-8.353, -1.115, 20.438], [-11.189, -1.116, 20.437], [-2.686, 1.69, 20.433], [-5.518, 1.69, 20.434], [-8.353, 1.69, 20.438], [-11.189, 1.69, 20.437], [-4.103, 0.288, 21.299], [-6.936, 0.288, 21.301], [-9.771, 0.288, 21.303], [-1.27, 3.093, 21.3], [-4.103, 3.093, 21.299], [-6.936, 3.093, 21.301], [-9.771, 3.093, 21.303], [-1.27, 0.288, 21.3], [-2.687, 4.495, 22.184], [-5.52, -1.115, 22.184], [-8.354, -1.115, 22.186], [-11.189, -1.115, 22.186], [-2.687, 1.69, 22.184], [-5.52, 1.69, 22.184], [-8.354, 1.69, 22.186], [-11.189, 1.69, 22.186], [-2.687, 0.287, 23.13], [-5.52, 0.288, 23.13], [-8.354, 0.287, 23.131], [-11.189, 0.287, 23.132], [-2.687, 3.092, 23.13], [-5.52, 3.092, 23.13], [-8.354, 3.092, 23.131], [-11.189, -2.517, 23.131], [-4.103, 4.495, 23.844], [-6.936, -1.115, 23.844], [-9.771, -1.115, 23.845], [-1.27, 1.69, 23.844], [-4.103, 1.69, 23.844], [-6.936, 1.69, 23.844], [-9.771, 1.69, 23.845], [-1.27, 4.495, 23.844], [-2.686, 0.288, 25.492], [-5.519, 0.288, 25.49], [-8.353, 0.288, 25.49], [-11.188, 0.287, 25.491], [-2.686, 3.092, 25.491], [-5.518, 3.093, 25.49], [-8.353, 3.093, 25.489], [-11.188, -2.518, 25.492], [-4.103, 4.495, 26.217], [-6.936, -1.115, 26.215], [-9.771, -1.115, 26.216], [-1.271, 1.689, 26.216], [-4.103, 1.69, 26.218], [-6.936, 1.69, 26.216], [-9.771, 1.69, 26.215], [-1.271, 4.495, 26.216], [-4.103, 0.288, 27.164], [-6.936, 0.288, 27.16], [-9.774, 0.288, 27.16], [-1.272, 3.093, 27.159], [-4.101, 3.093, 27.163], [-6.933, 3.093, 27.16], [-9.769, 3.092, 27.161], [-1.269, 0.287, 27.163]]}, "structure_relaxed_in_r2scan": {"lattice_angstrom": [[0.0, 5.61, 0.0], [-11.336, -2.805, 0.0], [-2.622, -2.598, 43.327]], "species": ["V", "V", "V", "V", "V", "V", "V", "V", "B", "B", "B", "B", "B", "B", "B", "B", "B", "B", "B", "B", "B", "B", "B", "B", "V", "V", "V", "V", "V", "V", "V", "V", "O", "O", "O", "O", "O", "O", "O", "Zn", "Zn", "Zn", "Zn", "Zn", "Zn", "O", "O", "O", "O", "O", "O", "O", "Zn", "Zn", "Zn", "Zn", "Zn", "Zn", "Zn", "O", "O", "O", "O", "O", "O", "O", "Zn", "Zn", "Zn", "Zn", "Zn", "Zn", "Zn", "O", "O", "O", "O", "O", "O", "O", "Zn", "Zn", "Zn", "Zn", "Zn", "Zn", "Zn", "O", "O", "O", "O", "O", "O", "O", "Zn", "Zn", "Zn", "Zn", "Zn", "Zn", "Zn", "O", "O", "O", "O", "O", "O", "O", "Zn", "Zn", "Zn", "Zn", "Zn", "Zn", "Zn", "O", "O", "O", "O", "O", "O", "O", "Zn", "Zn", "Zn", "Zn", "Zn", "Zn", "Zn", "Zn", "Zn", "Zn", "Zn", "Zn", "O", "O", "O", "O", "O", "O", "O", "Zn", "Zn", "Zn", "Zn", "Zn", "Zn", "O", "O", "O", "O", "O", "V", "O", "V", "V", "V", "V", "V", "V", "V", "V", "B", "B", "B", "B", "B", "B", "B", "B", "B", "B", "B", "B", "B", "B", "B", "B", "V", "V", "V", "V", "V", "V", "V", "V", "V", "V", "V", "V", "V", "V", "V", "V", "B", "B", "B", "B", "B", "B", "B", "B", "B", "B", "B", "B", "B", "B", "B", "B", "V", "V", "V", "V", "V", "V", "V", "V", "B", "B", "B", "B", "B", "B", "B", "B", "B", "B", "B", "B", "B", "B", "B", "B", "V", "V", "V", "V", "V", "V", "V", "V", "B", "B", "B", "B", "B", "B", "B", "B", "B", "B", "B", "B", "B", "B", "B", "B", "V", "V", "V", "V", "V", "V", "V", "V", "V", "V", "V", "V", "V", "V", "V", "V", "B", "B", "B", "B", "B", "B", "B", "B", "B", "B", "B", "B", "B", "B", "B", "B"], "cartesian_positions_angstrom": [[-8.565, -1.318, -15.261], [-5.734, -1.317, -15.258], [-2.895, 4.29, -15.262], [-2.895, 1.487, -15.264], [-5.733, 1.484, -15.252], [-8.564, 1.483, -15.257], [-0.062, 4.288, -15.265], [-0.063, 1.488, -15.268], [-9.981, 2.888, -14.392], [-4.308, 2.888, -14.368], [-4.311, 0.084, -14.384], [-7.146, 2.889, -14.368], [-1.478, 0.083, -14.381], [-1.473, 2.887, -14.384], [-7.167, 0.078, -14.357], [-9.984, 0.079, -14.374], [-9.982, 1.502, -13.481], [-9.991, -1.341, -13.473], [-7.163, 1.483, -13.46], [-4.3, 4.296, -13.459], [-4.296, 1.481, -13.455], [-1.464, 1.468, -13.468], [-1.468, 4.307, -13.466], [-7.162, -1.322, -13.438], [-5.674, 2.89, -12.718], [-2.792, 2.887, -12.697], [-0.047, 0.076, -12.711], [-2.937, 0.081, -12.68], [-5.769, 0.095, -12.66], [-8.688, 0.064, -12.649], [-0.051, 2.895, -12.625], [-8.525, 2.871, -12.598], [-10.04, 0.086, -11.097], [-1.655, 2.809, -10.946], [-6.198, 0.18, -10.916], [-4.967, 2.85, -10.835], [-8.247, 2.606, -10.854], [-0.042, -0.026, -10.779], [-3.168, -0.025, -10.765], [-1.607, 4.596, -10.085], [-3.328, 1.848, -10.152], [-6.596, 1.906, -10.066], [-9.804, 1.747, -10.059], [-4.857, -0.95, -10.075], [-11.308, -1.014, -10.069], [-3.264, 1.88, -8.223], [-9.758, 1.84, -8.153], [-6.496, 1.867, -8.156], [-1.632, 4.663, -8.157], [-4.855, -0.932, -8.158], [-0.034, 1.863, -8.17], [-8.119, -0.945, -8.087], [-6.546, -0.031, -7.532], [-8.129, 2.845, -7.532], [-9.681, -0.043, -7.5], [-3.251, 0.014, -7.504], [-4.89, 2.804, -7.498], [-11.346, 2.794, -7.478], [-1.648, 2.794, -7.494], [-9.74, -0.002, -5.524], [-6.472, 0.002, -5.542], [-8.108, 2.79, -5.541], [-3.241, 0.003, -5.551], [-4.862, 2.804, -5.546], [-0.013, -0.001, -5.533], [-1.637, 2.8, -5.546], [-0.009, 1.871, -4.893], [-8.1, -0.94, -4.919], [-9.717, 1.864, -4.898], [-4.87, -0.932, -4.902], [-6.493, 1.864, -4.905], [-1.63, 4.67, -4.895], [-3.255, 1.867, -4.892], [0.0, 1.87, -2.929], [-8.097, -0.935, -2.929], [-9.716, 1.87, -2.929], [-4.858, -0.935, -2.929], [-6.478, 1.87, -2.929], [-1.619, 4.675, -2.929], [-3.239, 1.87, -2.929], [-9.716, 0.0, -2.296], [-6.478, 0.0, -2.296], [-8.097, 2.805, -2.296], [-3.239, 0.0, -2.296], [-4.858, 2.805, -2.296], [0.0, 0.0, -2.296], [-1.619, 2.805, -2.296], [-9.716, 0.0, -0.316], [-6.478, 0.0, -0.316], [-8.097, 2.805, -0.316], [-3.239, 0.0, -0.316], [-4.858, 2.805, -0.316], [0.0, 0.0, -0.316], [-1.619, 2.805, -0.316], [0.0, 1.87, 0.316], [-8.097, -0.935, 0.316], [-9.716, 1.87, 0.316], [-4.858, -0.935, 0.316], [-6.478, 1.87, 0.316], [-1.619, 4.675, 0.316], [-3.239, 1.87, 0.316], [0.0, 1.87, 2.296], [-8.097, -0.935, 2.296], [-9.716, 1.87, 2.296], [-4.858, -0.935, 2.296], [-6.478, 1.87, 2.296], [-1.619, 4.675, 2.296], [-3.239, 1.87, 2.296], [-9.716, 0.0, 2.929], [-6.478, 0.0, 2.929], [-8.097, 2.805, 2.929], [-3.239, 0.0, 2.929], [-4.858, 2.805, 2.929], [0.0, 0.0, 2.929], [-1.619, 2.805, 2.929], [-9.702, 0.008, 4.928], [-6.492, -0.027, 4.921], [-8.122, 2.825, 4.932], [-3.22, -0.004, 4.915], [-4.877, 2.81, 4.919], [0.035, 0.03, 4.933], [-1.597, 2.804, 4.902], [0.02, 1.902, 5.556], [-8.114, -0.929, 5.585], [-9.711, 1.855, 5.57], [-4.852, -0.919, 5.484], [-6.515, 1.853, 5.452], [-1.575, 4.672, 5.464], [-3.228, 1.886, 5.436], [-4.927, 2.81, 7.892], [-8.071, 2.796, 8.149], [-3.118, 0.052, 7.925], [-11.319, 2.88, 8.026], [-1.692, 2.821, 8.164], [-11.369, -0.85, 7.571], [-3.269, 1.906, 7.43], [-8.089, -0.931, 7.621], [-1.546, 4.664, 7.462], [-6.514, 1.818, 7.444], [-4.777, -0.906, 7.513], [-9.721, 1.816, 7.592], [-6.432, -0.033, 8.14], [-9.736, -0.074, 8.357], [-4.053, 1.669, 10.363], [-1.157, 4.34, 10.344], [-9.436, 2.11, 10.135], [-7.017, 1.904, 10.342], [-5.637, 0.277, 10.003], [-5.462, 3.096, 9.93], [-11.188, -2.568, 10.044], [-2.823, 3.177, 9.925], [-2.791, 0.171, 9.965], [-4.233, -1.104, 10.394], [-9.672, 0.131, 10.377], [-11.122, -2.421, 11.932], [-8.5, 0.262, 11.952], [-11.08, 0.192, 11.986], [-5.574, 0.258, 12.033], [-2.648, 3.094, 12.004], [-2.683, 0.287, 12.021], [-5.548, 3.125, 12.053], [-8.371, 3.098, 12.175], [-4.1, -1.112, 12.711], [-1.244, 1.696, 12.77], [-6.973, -1.099, 12.787], [-1.218, 4.504, 12.73], [-4.112, 1.689, 12.734], [-6.976, 1.677, 12.782], [-9.757, -1.138, 12.895], [-9.798, 1.697, 12.836], [-1.254, 0.29, 13.714], [-1.252, 3.1, 13.707], [-4.104, 0.289, 13.713], [-4.096, 3.094, 13.709], [-6.955, 0.287, 13.763], [-9.777, 0.292, 13.791], [-6.938, 3.094, 13.769], [-9.783, 3.081, 13.814], [-2.683, 4.498, 14.447], [-5.511, -1.108, 14.48], [-2.68, 1.691, 14.461], [-5.52, 1.686, 14.465], [-11.203, 1.691, 14.489], [-8.357, 1.687, 14.514], [-8.353, -1.114, 14.528], [-11.2, -1.109, 14.509], [-1.271, 0.29, 16.14], [-4.102, 0.288, 16.132], [-6.934, 0.29, 16.157], [-9.775, 0.289, 16.164], [-1.272, 3.096, 16.143], [-4.102, 3.094, 16.131], [-6.938, 3.093, 16.148], [-9.773, 3.093, 16.161], [-2.688, 4.497, 16.83], [-5.517, -1.113, 16.839], [-8.356, -1.114, 16.859], [-11.193, -1.113, 16.852], [-2.688, 1.692, 16.832], [-5.517, 1.692, 16.836], [-8.354, 1.691, 16.857], [-11.193, 1.692, 16.849], [-2.689, 0.289, 17.792], [-5.515, 0.29, 17.797], [-8.353, 0.289, 17.811], [-11.194, 0.29, 17.808], [-2.687, 3.095, 17.792], [-5.516, 3.094, 17.796], [-8.352, 3.094, 17.812], [-11.193, -2.516, 17.807], [-1.273, 4.496, 18.678], [-4.102, 4.496, 18.669], [-6.934, -1.113, 18.68], [-9.774, -1.114, 18.686], [-1.274, 1.693, 18.675], [-4.102, 1.693, 18.67], [-6.934, 1.691, 18.681], [-9.772, 1.691, 18.684], [-2.689, 0.29, 19.55], [-5.515, 0.29, 19.552], [-8.352, 0.289, 19.558], [-11.192, 0.289, 19.558], [-2.688, 3.095, 19.55], [-5.516, 3.094, 19.551], [-8.352, 3.094, 19.559], [-11.192, -2.515, 19.557], [-2.687, 4.497, 20.454], [-5.517, -1.113, 20.455], [-8.353, -1.113, 20.46], [-11.19, -1.113, 20.459], [-2.687, 1.692, 20.454], [-5.518, 1.692, 20.455], [-8.353, 1.692, 20.46], [-11.19, 1.692, 20.459], [-4.102, 0.29, 21.331], [-6.934, 0.289, 21.331], [-9.771, 0.289, 21.333], [-1.27, 3.094, 21.331], [-4.103, 3.094, 21.33], [-6.935, 3.094, 21.331], [-9.771, 3.094, 21.334], [-1.27, 0.29, 21.331], [-2.686, 4.497, 22.21], [-5.52, -1.113, 22.21], [-8.353, -1.113, 22.212], [-11.188, -1.113, 22.212], [-2.686, 1.692, 22.209], [-5.52, 1.692, 22.21], [-8.354, 1.692, 22.213], [-11.187, 1.692, 22.212], [-2.685, 0.29, 23.17], [-5.52, 0.29, 23.17], [-8.354, 0.289, 23.171], [-11.187, 0.29, 23.171], [-2.685, 3.094, 23.168], [-5.519, 3.095, 23.17], [-8.353, 3.094, 23.171], [-11.186, -2.516, 23.17], [-4.102, 4.497, 23.867], [-6.936, -1.112, 23.872], [-9.77, -1.113, 23.873], [-1.268, 1.692, 23.869], [-4.102, 1.692, 23.868], [-6.936, 1.692, 23.873], [-9.77, 1.691, 23.874], [-1.268, 4.497, 23.87], [-2.684, 0.29, 25.525], [-5.521, 0.29, 25.526], [-8.354, 0.29, 25.532], [-11.186, 0.289, 25.53], [-2.686, 3.094, 25.527], [-5.519, 3.094, 25.525], [-8.353, 3.095, 25.528], [-11.185, -2.515, 25.532], [-4.103, 4.498, 26.232], [-6.936, -1.112, 26.237], [-9.768, -1.113, 26.24], [-1.268, 1.691, 26.233], [-4.103, 1.692, 26.232], [-6.936, 1.691, 26.238], [-9.769, 1.693, 26.24], [-1.268, 4.498, 26.231], [-4.102, 0.29, 27.189], [-6.936, 0.29, 27.196], [-9.773, 0.29, 27.198], [-1.266, 3.095, 27.185], [-4.102, 3.095, 27.189], [-6.934, 3.095, 27.191], [-9.769, 3.094, 27.199], [-1.269, 0.29, 27.192]]}}], "notes_on_the_results": {"notes": ["at electron barriers under 0.37 eV the Fermi level is inside r²SCAN's own conduction band, whose electrons may hold the barrier up", "the search could add or remove atoms at the chemical potentials given, as if from a reservoir, and the interface energy includes what that gained; had the two crystals been their only source, with pure elements left over, the same cells would give 3.68 J/m², or less if those elements reacted in turn"]}, "run_times": ["structure search with the learned potential PET-MAD (290 atoms): 1,831 s on 16 vCPUs (AMD EPYC).", "r²SCAN relaxation in our DFT code (290 atoms): 939 s on 16 vCPUs (AMD EPYC).", "r²SCAN single point in our DFT code (290 atoms): 608 s on 60 vCPUs (Intel Xeon)."]}